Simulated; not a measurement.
{"formula": "MgPdSi", "space_group": "P2_1/c", "property": "surface energy and work function", "of": {"face": "(1 0 0)", "termination": "Pd, with MgSi at 0.96 Å beneath it as cut"}, "method": {"name": "r²SCAN on a slab", "program": "dft", "known_error": "In our r²SCAN tests, work functions were 0.2 eV too low on average and up to 0.7 (37 faces of 16 crystals), and five elements' mean surface energies within 21% of measurement; compounds' are untested."}, "notes": ["The surface stress is rough: in our test on one face of a metal, it went from 0.8 to 1.9 N/m with the mesh and the thickness.", "The cut breaks 20.6 Mg–Pd (2.89 to 3.09 Å), 10.3 Pd–Si (2.43 Å), 5.2 Mg–Mg (3.24 Å) and 5.2 Pd–Pd (2.93 Å) bonds per nm², for the two new faces together.", "The slab is bare and stoichiometric. A learned potential (PET-OMat) chose its cut and starting positions, from which r²SCAN relaxed it. A reconstruction may have been missed, and no other thickness was tried."], "values": {"surface_energy_J_per_m2": 1.18, "work_function_eV": 4.41, "tensile_surface_stress_averaged_over_directions_N_per_m": 0.7, "outer_atoms_move_out_from_slab_middle_A": {"Pd": -0.33}}, "structure": {"cell": {"a": 5.57, "b": 5.237, "c": 7.414, "beta": 114.52}, "sites": [["Mg", "4e", 0.2052, 0.1156, 0.3838], ["Pd", "4e", 0.3882, 0.6055, 0.299], ["Si", "4e", 0.1926, 0.6135, 0.5294]], "relaxed_in": "r²SCAN", "starting_structure": "a guess, made by putting other elements into another crystal's structure, and relaxing or resizing it with learned potentials", "slab": {"atoms": 36, "thickness_A": 15.2, "surface_cell": {"a": 5.24, "b": 7.41, "gamma": 90.0}}}, "ground_state": {"method": "r²SCAN", "program": "dft", "energy_above_hull_meV_per_atom": 17, "magnetic_order": "none"}, "notes_on_the_results": {"notes": ["Another cut of this face gives 1.13 J/m²."]}, "run_times": {"this_property": ["The learned potential PET-OMat, first guess at the structure, which DFT may not use (12 atoms): 11 s on 4 vCPUs (AMD EPYC).", "The learned potential PET-OMat, screening and relaxations of candidate slabs, 3 runs (at most 112 atoms): from 70 s (1 face) to 6.9 min (16 faces) on 16 vCPUs (AMD EPYC), summing to 9.3 min.", "r²SCAN relaxation in a fixed cell, 6 runs (cell with vacuum): from 25 s (36 atoms, 35 k-points, 4 steps) to 1.9 min (48 atoms, 28 k-points, 4 steps) on 16 vCPUs, summing to 7.0 min.", "r²SCAN single point, 10 runs: from 35 s (24 atoms, 600 k-points) to 3.1 min (48 atoms, 60 k-points, cell with vacuum) on 16 vCPUs, summing to 12 min.", "Together these used 7.5 vCPU-hours.", "These runs were for 6 cuts of its faces together."]}}